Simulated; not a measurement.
{"formula": "Mg5Se4S", "space_group": "Immm", "property": "surface energy and band edges", "of": {"face": "(1 0 5)", "termination": "Mg5Se4S, with Mg5Se4S at 2.71 Å beneath it as cut"}, "method": {"name": "r²SCAN on a slab, with HSE06 for the band edges that are marked so", "program": "dft", "known_error": "In our tests on ten faces, ionisation energies were on average 0.4 eV off in HSE06 and 0.8 in r²SCAN, and up to 1.1 and 1.7 too low (MgO), and seven faces' affinities 0.3 and 0.4 eV off on average, and up to 0.9 and 1.2; the surface energy is untested."}, "notes": ["The band edges are the crystal's own, and leave out the face's states in the gap.", "The cut breaks 10.9 Mg–Se (2.70 to 2.76 Å) and 2.7 Mg–S (2.64 Å) bonds per nm², for the two new faces together.", "The slab is bare and stoichiometric. A learned potential (PET-OMat) chose its cut and starting positions, from which r²SCAN relaxed it, with its middle held. A reconstruction may have been missed.", "The remaining notes are on the crystal's structure and ground state.", "The gap in r²SCAN is typically 20 to 30% too narrow, by our tests."], "structure": {"cell": {"a": 3.83, "b": 5.422, "c": 19.167}, "sites": [["Mg", "2a", 0, 0, 0], ["Mg", "4i", 0, 0, 0.2016], ["Mg", "4i", 0, 0, 0.4055], ["Se", "4j", 0.5, 0, 0.0991], ["Se", "4j", 0.5, 0, 0.302], ["S", "2d", 0.5, 0, 0.5]], "relaxed_in": "r²SCAN", "starting_structure": "a calculated one from the Alexandria database", "slab": {"atoms": 60, "thickness_A": 16.3, "surface_cell": {"a": 5.42, "b": 13.82, "gamma": 101.3}}}, "values": {"surface_energy_J_per_m2": 0.41, "ionisation_energy_eV": 5.2, "electron_affinity_eV": 2.7, "ionisation_energy_hse06_eV": 5.47, "electron_affinity_hse06_eV": 2.77, "gap_at_face_eV": 2.38, "empty_surface_states_below_conduction_bottom_eV": 0.12, "tensile_surface_stress_averaged_over_directions_N_per_m": 1.5, "outer_atoms_move_out_from_slab_middle_A": {"Mg": -0.14, "Se": 0.12, "S": -0.05}}, "ground_state": {"method": "r²SCAN", "program": "dft", "energy_above_hull_meV_per_atom": 17, "magnetic_order": "none"}, "run_times": {"this_property": ["The learned potential PET-OMat, first guess at the structure, which DFT may not use (10 atoms): 14 s on 4 vCPUs (AMD EPYC).", "The learned potential PET-OMat, screening and relaxations of candidate slabs, 3 runs (at most 128 atoms): from 27 s (1 face) to 4.8 min (14 faces) on 16 vCPUs, summing to 6.0 min.", "r²SCAN relaxation in a fixed cell, 6 runs (cell with vacuum): from 17 s (40 atoms, 9 k-points, 4 steps) to 41 s (60 atoms, 9 k-points, 4 steps) on 16 vCPUs (AMD EPYC), summing to 2.8 min.", "r²SCAN single point, 6 runs (cell with vacuum): from 22 s (40 atoms, 8 k-points) to 53 s (60 atoms, 12 k-points) on 16 vCPUs (AMD EPYC), summing to 4.1 min.", "r²SCAN single point, 7 runs: from 14 s (10 atoms, 108 k-points) to 47 s (40 atoms, 12 k-points, cell with vacuum) on 4 vCPUs (AMD EPYC), summing to 3.4 min.", "r²SCAN single point with band energies, 3 runs (60 atoms, cell with vacuum): from 72 s (12 k-points, bands at 15 k-points) to 2.0 min (8 k-points, bands at 18 k-points) on 16 vCPUs (AMD EPYC), summing to 5.1 min.", "r²SCAN single point with band energies, 2 runs (10 atoms, bands at 1 k-point): 6 s (64 k-points) and 8 s (48 k-points) on 4 vCPUs (AMD EPYC).", "HSE06 single point with band energies (10 atoms, 64 k-points, bands at 1 k-point): 23 s on 16 vCPUs (Intel Xeon).", "HSE06 single point, 3 runs (40 atoms, cell with vacuum): from 9.0 min (4 k-points) to 10 min (3 k-points) on 16 vCPUs (AMD EPYC), summing to 29 min.", "Together these used 13 vCPU-hours.", "These runs were for 3 cuts of its faces together."]}}